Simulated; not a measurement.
{"formula": "Na3AuH4", "space_group": "Pmn2_1", "property": "relaxed structure and formation energy", "method": {"name": "r²SCAN", "program": "dft", "known_error": "On compounds other than oxides and halides in our tests, it missed measured formation enthalpies by 0.06 eV per atom and volumes by 1.6% on average. Its competing phases and elements may have used any of our builds. Put on one zero, their energies agreed within 0.13 meV per atom in nine of ten, but about one magnetic run in fifty ended in another state."}, "notes": ["A learned potential took the relaxation's first steps, and DFT finished it. No distortion of lower symmetry was looked for, except any that an order of spins or orbitals brings, so the crystal may be unstable against one.", "The values with spin–orbit coupling rest on a further run, with no atom moved. All the others leave it out.", "The hull is built from a list of measured and predicted phases of these elements, in the same method. Most of those were relaxed by a learned potential and then loosely by DFT, which in a few left the potential's cell as it was.", "In our tests the cohesive energies of 22 transition metals missed by 0.4 eV per atom on average, and a compound carries its elements' errors in proportion.", "The formation energy leaves out zero-point energy, which matters with so much hydrogen.", "A label such as Na1 counts that element's sites, in the structure's order.", "The formation energy is relative to bcc Na, fcc Au and H₂ molecules.", "Our list of phases has no other structure of this formula, so none was compared.", "The gap in r²SCAN is typically 20 to 30% too narrow, by our tests."], "structure": {"cell": {"a": 6.82, "b": 6.103, "c": 5.599}, "sites": [["Na", "2a", 0, 0.0955, 0], ["Na", "4b", 0.2411, 0.3334, 0.4936], ["Au", "2a", 0, 0.7921, 0.4804], ["H", "2a", 0, 0.0821, 0.4195], ["H", "2a", 0, 0.7799, 0.7979], ["H", "4b", 0.228, 0.6973, 0.3984]], "relaxed_in": "r²SCAN", "before_relaxation": {"source": "a calculated one from the Alexandria database", "space_group": "Pmn2_1", "cell": {"a": 6.849, "b": 6.103, "c": 5.615}, "sites": [["Na", "2a", 0, 0.1017, 0], ["Na", "4b", 0.2416, 0.3323, 0.4952], ["Au", "2a", 0, 0.7962, 0.4846], ["H", "2a", 0, 0.0865, 0.4165], ["H", "2a", 0, 0.7834, 0.8034], ["H", "4b", 0.2281, 0.6941, 0.3982]]}}, "values": {"formation_energy_eV_per_atom": -0.224, "energy_above_hull_meV_per_atom": 39, "cohesive_energy_eV_per_atom": 2.22, "band_gap_eV": 2.26, "gap_is_direct": false, "least_direct_gap_eV": 2.28, "density_g_per_cm3": 3.85, "volume_Å3_per_atom": 14.56, "magnetic_order": "none", "formation_energy_with_spin_orbit_eV_per_atom": -0.232, "band_gap_with_spin_orbit_eV": 2.2, "least_direct_gap_with_spin_orbit_eV": 2.22, "dimensions_of_bonding": 3, "is_polar": true, "nearest_neighbours_Å": {"Au–H": 1.72, "Na–H": 2.19}, "neighbours": {"Na1": "4 H (1 at 2.23, 2 at 2.32 and 1 at 2.35 Å) [NaH₄ tetrahedron, angles 105 to 118°]", "Na2": "4 H (1 at 2.19, 1 at 2.28 and 2 at 2.29 Å) [NaH₄ tetrahedron, angles 101 to 126°]", "Au": "4 H (2 at 1.72, 1 at 1.78 and 1 at 1.80 Å) [AuH₄ tetrahedron, angles 103 to 129°]", "H1": "1 Au at 1.80 Å and 3 Na (2 at 2.29 and 1 at 2.35 Å)", "H2": "1 Au at 1.78 Å and 3 Na (2 at 2.19 and 1 at 2.23 Å)", "H3": "1 Au at 1.72 Å and 3 Na (1 at 2.28, 1 at 2.29 and 1 at 2.32 Å)"}, "shortest_distances_of_other_pairs_Å": {"Na–Na": 3.16, "Na–Au": 3.25}, "lowest_mixture_of_other_formulas": [{"formula": "NaH", "space_group": "Fm-3m", "share_of_atoms": 0.5, "formation_energy_eV_per_atom": -0.288, "structure_is_from": "the Materials Project"}, {"formula": "NaAuH2", "space_group": "P2_1/m", "share_of_atoms": 0.5, "formation_energy_eV_per_atom": -0.238, "structure_is_from": "Alexandria"}], "energy_above_that_mixture_meV_per_atom": 39}, "notes_on_the_results": {"notes": ["Through its 4 H, each Na shares corners with 8 Na (Na–H–Na 91 to 116°) and 4 Au. Through its 4 H, Au shares corners with 12 Na.", "No moments survive from a start with parallel spins.", "The band gap is indirect, from Γ to a point near k = (0, 0.15, 0). At their nearest, the two edges' k-points lie 0.15 Å⁻¹ apart. The least direct gap lies at a point near k = (0, 0.13, 0). Here k is in the reciprocal axes of the conventional cell."]}, "run_times": {"relaxation_and_ground_state": ["The learned potential PET-MAD, first guess at the structure, which DFT may not use (16 atoms): 11 s on 4 vCPUs (AMD EPYC).", "r²SCAN single point, 3 runs (16 atoms): from 16 s (36 k-points) to 39 s (48 k-points, spin-polarised) on 4 vCPUs (Intel Xeon), summing to 91 s.", "r²SCAN relaxation (16 atoms, 48 k-points, 6 steps): 43 s on 4 vCPUs (Intel Xeon).", "r²SCAN single point with band energies (16 atoms, 48 k-points, bands at 73 k-points): 6 s on 16 vCPUs (AMD EPYC).", "r²SCAN single point with band energies (16 atoms, 48 k-points, bands at 12 k-points): 25 s on 4 vCPUs (Intel Xeon).", "r²SCAN+SOC single point with band energies (16 atoms, 36 k-points, bands at 16 k-points): 9 s on 16 vCPUs (AMD EPYC).", "Together these used 15 vCPU-minutes."]}}